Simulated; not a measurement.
{"formula": "Y2Mn3RuSi4", "space_group": "P-4m2", "property": "phonon-limited electrical resistivity", "method": {"name": "An attempt at harmonic phonons and their coupling to each spin's electrons by linear response in PBEsol, without spin–orbit coupling, and then at the Boltzmann equation with the spins held as they came out, whose result our own script scales to the converged plasma energies", "program": "dft"}, "notes": ["Magnons and disorder of the spins are left out. They add to the resistivity and mix the two spins' currents, the more so the nearer the ordering temperature is, which isn't calculated here.", "These numbers are for spins that are held in order, which can itself make directions differ. If the real crystal orders only below 300 K, or not at all, then at 300 K its current isn't polarised, and any disordered moments may scatter more than the phonons do.", "It's in PBEsol since we don't run r²SCAN's linear response on magnets.", "The remaining notes are on the crystal's structure and ground state.", "r²SCAN can give a metal moments that are too large, or that the real one lacks, and can choose the wrong order."], "caution": "Some of these results are doubtful; see the notes after them.", "values": {"resistivity_300K_microohm_cm": null}, "structure": {"cell": {"a": 3.996, "c": 10.369}, "sites": [["Y", "2g", 0, 0.5, 0.2535], ["Mn", "1a", 0, 0, 0], ["Mn", "1b", 0.5, 0.5, 0], ["Mn", "1c", 0.5, 0.5, 0.5], ["Ru", "1d", 0, 0, 0.5], ["Si", "2g", 0, 0.5, 0.6285], ["Si", "2g", 0, 0.5, 0.8618]], "relaxed_in": "r²SCAN", "starting_structure": "a guess, made by putting other elements into another crystal's structure, and relaxing or resizing it with learned potentials"}, "ground_state": {"method": "r²SCAN", "program": "dft", "energy_above_hull_meV_per_atom": 0, "magnetic_order": "ferrimagnetic"}, "notes_on_the_results": {"notes": ["No value is given. PBEsol loses or turns 75% of its moments, so the response would be of another state than the ground state's. Either state may be the real one.", "The run's numbers follow all the same. They may be far off.", "The DFT code relaxed the crystal again in PBEsol, starting from the ground state's magnetic order, where its volume is 6.6% smaller and its atoms move by up to 0.11 Å. The moments within its atoms' spheres are 38% below the ground state's, and its net moment is 5.87 μB per formula unit, against the ground state's 3.09. Linear response gave its harmonic phonons and their coupling to each spin's electrons, on a mesh that stands for a supercell 11 Å wide.", "With the spins held as they came out, the Boltzmann equation gives a perfect crystal 25.3 μΩ cm from phonons at 300 K, as the inverse of its mean conductivity. It is 26.7 in the plane of a and b, and 22.9 along c. The mean free path, weighted by the current, is 10.4 nm.", "Carriers, in PBEsol: those of the majority spin have a plasma energy of 2.68 eV and 0.19 states per eV per atom, with λ = 0.23 and λ_tr = 0.24. Those of the minority have a plasma energy of 1.35 eV and 0.14 states per eV per atom, with λ = 0.14 and λ_tr = 0.13. λ_tr counts each collision by how much it turns the current.", "By Ziman's formula, each spin's conductivity goes as its plasma energy squared over λ_tr. If only phonons scatter, and no collision flips a spin, the current's spin polarisation is then +37% in the mean over directions, and runs from +12% to +81% with the direction.", "By Drude's formula, the resistivity is scaled from the plasma energies on the Fermi surface's mesh to the converged ones. On half as many points along each axis of that mesh, it differs by up to 2%. For any spin that carries much of the current, the full mesh's density of states is within 3% of the converged one. The phonons' own mesh wasn't refined. At q = (0, 0, 0.5), q = (0.5, 0, 0.5) and q = (0.5, 0.5, 0.5) in the reciprocal axes of the cell that is given, where a distortion would double the primitive cell, the phonons are merely interpolated, so an instability there could be missed."], "on_the_method": {"known_error": "It leaves out magnons and disorder of the spins, and in our tests it gave 0.24 to 0.79 times the measured resistivities of seven magnets that are ordered at 300 K, and Fe's current a polarisation of 21%, against 77% measured in a film (arXiv:2412.20531). Those runs had passed the checks that this one failed."}}, "run_times": {"this_property": ["PBEsol single point, 2 runs (10 atoms, spin-polarised): 13 s (64 k-points) and 38 s (588 k-points) on 4 vCPUs (Intel Xeon).", "PBEsol relaxation (10 atoms, 256 k-points, spin-polarised, 7 steps): 13 s on 16 vCPUs (Intel Xeon).", "PBEsol DFPT electron–phonon coupling with its ground state and Boltzmann resistivity (10 atoms, 216 k-points, 8-point q-mesh, 4,096-point fine k- and q-mesh, spin-polarised): 25 min on 60 vCPUs (Intel Xeon).", "Together these used 25 vCPU-hours."]}}